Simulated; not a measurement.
{"material": "amorphous Al₂SiO₅", "defect": "interstitial Ag", "method": "These results are calculated by density functional theory, in the hybrid HSE06 unless a key names another functional. The film is modelled by 6 periodic cells, with no surface, which were chosen from 8 for a low energy, a wide gap and few dangling bonds. First the learned potential PET-MAD-S 1.6 quenched them from the melt at about 70 K/ps, with springs to keep hot anions from pairing. r²SCAN then aged each by keeping whichever of over 100 local disturbances lowered it, and r²SCAN+rVV10 relaxed it to zero stress. Plain r²SCAN then relaxed its atoms once more. Each site is a random hollow of a cell. The film only relaxes about the defect, and isn't melted or annealed with it, so an impurity that was there during growth may be bonded otherwise. The search can move the defect by a bond or more, and to another place at each charge. Our plane-wave PAW DFT code relaxed each charge at fixed volume and spin, first in r²SCAN (500 eV) from distorted starts and from the neighbouring charges' structures, and then in HSE06 (450 eV) from the best of those, at the k-point (¼, ¼, ¼), with Γ too for the band edges. Spin–orbit coupling and zero-point motion are left out. Charged cells have Kumagai and Oba's correction, and vertical levels that of Gake et al., both in our own code, with the film's dielectric constants from perturbation theory in r²SCAN, at Γ in one to three of its cells.", "known_error": "In our tests, mostly on vacancies, H and main-group guests in oxides and nitrides, a site's thermodynamic level in HSE06 moved by 0.05 eV in VASP at the same structures (root mean square), by 0.2 in a cell four times as large, and by 0.2 with 60% more starts, which moved a mean of six sites by 0.1. Most hardly moved, and a few by 1 eV or more. Those starts moved HSE06's vertical levels by 0.4 eV, and formation energies in both HSE06 and r²SCAN by 0.2, apart from two sites in Si₃N₄. Where we compared them, HSE06's gaps of such cells lay from about 1.5 eV under measured ones (SiO₂ and AlN) to about 1 over (Nb₂O₅), so whether a level near an edge is in a real film's gap isn't settled.", "check_against_measurements": "In HSE06, eleven vertical levels in amorphous oxides were 0.9 eV from measured absorption, photoemission and detrapping energies (root mean square), which misses our bar of 0.6, though an absorption also has the attraction that these leave out. The error in a change was 1.2 eV, against 2.1 for predicting none. HSE06's thermodynamic levels in two silicate glasses failed against redox potentials in melts: under 80% of pairs were in order, and changes were worse than predicting none. A melt compensates each charge and these cells don't, and the errors follow the defect's charge, by about 1 eV for each unit.", "warnings": ["Some of these results are doubtful; see the notes after them."], "definitions": "A level is the Fermi level at which two relaxed charges are equal in energy, whatever barrier lies between them. A vertical level keeps the atoms of its first charge, and has no attraction between electron and hole. Each method's edges are its own highest filled and lowest empty levels of the same cell with nothing added. They can be tail states, and they and the film's own traps can lie on the miscoordinated atoms that a fast quench leaves. U is the level at which a charge gains an electron less that at which it loses one. It is given only at sites where every carrier is on or beside the defect, and the spin on the Ag changes in both steps with no bond between anions made or broken, so its mean needn't be the difference of the mean levels. A carrier counts as spread if under about half of it lies in a sphere of 15 atoms' volume. So small a cell can't hold a shallow, hydrogen-like state. A state with no unpaired electron is spin-restricted. Each method has its own state of each charge, which is the lowest that it found, except that one with a spread carrier has to be 0.7 eV lower to count, and one with a carrier trapped elsewhere 0.5 eV. Charges that weren't tried can be lower, as the film itself can trap further carriers. A bond is any contact within 0.45 Å of the covalent radii's sum that no third atom bridges at over 80°. Formation energies have the Fermi level at the method's own valence edge, and exchange atoms with fcc Ag. They leave out what the glass itself gained, where undoing the defect shows a gain. If the Ag held all the change, its formal valence would be the charge. An atom's spin or share is that in its Voronoi cell.", "charges_tried": ["+2", "+1", "0", "−1"], "charges_left_out_as_too_large_for_the_cell": ["+3"], "site": "5 of 6", "place_angstrom": [5.57, 9.08, 6.54], "the_host_cells_atoms_by_number_of_bonds_in_r2scan": {"Al": {"4": 16, "5": 10, "6": 2}, "O": {"2": 27, "3": 42, "4": 1}, "Si": {"4": 12, "5": 2}}, "structure_before_relaxing_made_from_the_r2scan_host": {"lattice_angstrom": [[11.009, -0.311, -0.228], [-0.307, 11.011, 0.206], [-0.23, 0.211, 10.823]], "positions_angstrom": {"Al1": [6.0, 6.7, 10.81], "Al2": [8.06, 6.81, 1.91], "Al3": [0.37, 4.8, 1.29], "Al4": [4.64, 6.06, 7.25], "Al5": [0.9, 2.07, 6.9], "Al6": [4.63, 9.27, 8.98], "Al7": [7.12, 8.75, 8.77], "Al8": [1.11, 8.43, 4.56], "Al9": [6.62, 0.71, 7.56], "Al10": [6.3, 3.85, 6.67], "Al11": [0.59, 6.85, 8.9], "Al12": [0.05, 7.91, 0.75], "Al13": [3.4, 9.08, 6.55], "Al14": [-0.31, 6.62, 5.74], "Al15": [2.68, 6.53, 0.57], "Al16": [4.84, 7.39, 2.57], "Al17": [1.22, 1.0, 9.64], "Al18": [4.71, 1.25, 10.15], "Al19": [0.21, 3.63, 4.38], "Al20": [6.1, 2.86, 4.04], "Al21": [9.0, 5.83, 9.9], "Al22": [4.12, 9.52, 1.2], "Al23": [1.09, 2.27, 1.63], "Al24": [0.47, 10.27, 6.88], "Al25": [3.29, 3.5, 5.77], "Al26": [4.14, 1.19, 2.29], "Al27": [9.71, 8.65, 3.17], "Al28": [2.98, 5.96, 4.7], "O29": [5.08, 4.39, 8.02], "O30": [6.64, 10.28, 4.28], "O31": [3.37, 5.22, 1.55], "O32": [9.57, 10.31, 3.63], "O33": [1.33, 3.64, 0.29], "O34": [3.64, 7.84, 1.3], "O35": [0.73, 3.86, 2.71], "O36": [11.27, 4.82, 8.83], "O37": [3.42, 10.2, 7.92], "O38": [9.53, 7.81, 12.54], "O39": [-0.74, 7.38, 10.05], "O40": [7.59, 7.9, 7.38], "O41": [7.44, 3.87, 5.0], "O42": [5.1, 1.23, 8.37], "O43": [0.92, 9.38, 3.14], "O44": [0.21, 7.14, 7.27], "O45": [4.15, 7.03, 4.07], "O46": [3.03, 1.08, 9.53], "O47": [4.92, 1.11, 3.83], "O48": [6.05, 10.01, 8.21], "O49": [10.23, 1.93, 3.92], "O50": [1.41, 6.71, 4.77], "O51": [5.23, 3.67, 2.74], "O52": [3.39, 5.31, 6.29], "O53": [10.36, 1.86, 0.96], "O54": [8.44, 0.55, 7.99], "O55": [6.32, 5.76, 6.58], "O56": [4.77, 2.99, 10.34], "O57": [8.71, 6.09, 5.76], "O58": [4.83, 5.66, 10.19], "O59": [2.82, 4.45, 9.2], "O60": [7.4, 10.8, 1.78], "O61": [1.57, 0.4, 7.8], "O62": [1.4, 3.33, 5.67], "O63": [1.69, 9.21, 6.05], "O64": [8.33, 5.56, 3.1], "O65": [8.27, 5.51, 8.35], "O66": [9.5, 4.51, 11.1], "O67": [4.2, 7.79, 7.51], "O68": [3.07, 4.32, 4.02], "O69": [7.25, 2.01, 3.01], "O70": [2.05, 7.24, 9.79], "O71": [1.07, 2.61, 8.75], "O72": [1.05, 0.82, 2.86], "O73": [1.0, 6.44, 1.28], "O74": [7.39, 2.65, 7.45], "O75": [6.27, 0.85, 5.9], "O76": [1.58, 0.84, 0.61], "O77": [9.24, 2.78, 9.27], "O78": [4.27, 9.83, 5.28], "O79": [5.08, 3.29, 5.51], "O80": [5.79, 8.08, 9.75], "O81": [0.28, 11.6, 5.72], "O82": [7.87, 8.38, 2.93], "O83": [10.21, 4.68, 4.69], "O84": [-0.73, 11.54, 9.81], "O85": [3.08, 2.0, 6.83], "O86": [10.14, 2.19, 6.81], "O87": [8.45, 9.37, 9.63], "O88": [7.81, 2.2, 0.4], "O89": [6.2, 6.7, 1.74], "O90": [7.98, 6.28, 0.12], "O91": [10.38, 7.8, 4.56], "O92": [9.98, 9.68, 7.44], "O93": [5.42, 9.14, 2.36], "O94": [0.95, 9.41, 0.73], "O95": [3.01, 2.53, 2.1], "O96": [3.02, 10.62, 2.09], "O97": [5.51, 1.0, 1.14], "O98": [4.38, 10.29, 10.47], "Si99": [3.69, 4.0, 2.53], "Si100": [7.77, 6.37, 7.09], "Si101": [7.14, 1.33, 1.6], "Si102": [8.93, 2.17, 7.82], "Si103": [6.91, 9.68, 2.84], "Si104": [8.55, 4.94, 4.53], "Si105": [4.4, 4.27, 9.52], "Si106": [9.3, 10.37, 8.72], "Si107": [1.29, 10.52, 1.91], "Si108": [3.41, 0.83, 7.93], "Si109": [1.3, 4.02, 9.49], "Si110": [9.34, 2.64, 0.05], "Si111": [5.34, 10.96, 4.97], "Si112": [10.85, 0.48, 3.82], "Ag113": [5.57, 9.08, 6.54]}}, "gap_in_hse06_ev": 5.68, "gap_in_r2scan_ev": 4.56, "levels": [{"charges": "+2/+1", "above_valence_edge_in_hse06_ev": -0.2, "below_conduction_edge_in_hse06_ev": 5.88, "above_valence_edge_in_r2scan_ev": -0.75, "notes_on_hse06": ["Here it lies below the valence edge, so charge +2 is at best metastable."]}, {"charges": "+1/0", "above_valence_edge_in_hse06_ev": 4.73, "below_conduction_edge_in_hse06_ev": 0.95, "above_valence_edge_in_r2scan_ev": 3.78}, {"charges": "0/−1", "above_valence_edge_in_hse06_ev": 3.76, "below_conduction_edge_in_hse06_ev": 1.92, "above_valence_edge_in_r2scan_ev": 2.86}, {"charges": "+1/−1", "above_valence_edge_in_hse06_ev": 4.25, "below_conduction_edge_in_hse06_ev": 1.44, "above_valence_edge_in_r2scan_ev": 3.32}], "vertical_levels": [{"from_charge": "+2", "to_charge": "+1", "above_valence_edge_in_hse06_ev": 1.53, "below_conduction_edge_in_hse06_ev": 4.16}, {"from_charge": "0", "to_charge": "+1", "above_valence_edge_in_hse06_ev": 2.67, "below_conduction_edge_in_hse06_ev": 3.01}, {"from_charge": "0", "to_charge": "−1", "above_valence_edge_in_hse06_ev": 5.66, "below_conduction_edge_in_hse06_ev": 0.02}, {"from_charge": "−1", "to_charge": "0", "above_valence_edge_in_hse06_ev": 2.27, "below_conduction_edge_in_hse06_ev": 3.41}], "u_by_charge_in_hse06_ev": {"+1": 4.93, "0": -0.97}, "gained_by_the_glass_itself_in_hse06_ev": 0.02, "gained_by_the_glass_itself_in_r2scan_ev": 0.04, "states_in_hse06": [{"charge": "+2", "unpaired_electrons": 1, "carriers": "on or beside the defect", "formation_energy_in_r2scan_ev": -0.27, "correction_included_in_hse06_ev": 1.58, "bonds_of_the_added_Ag": "O at 2.13, O at 2.20, O at 2.22, O at 2.35 Å", "atoms_with_most_spin": [{"atom": "Ag113", "spin": 0.47}, {"atom": "O67", "spin": 0.2, "from_the_added_atom_angstrom": 2.2, "bonds": "Al at 1.78, Al at 1.83, Ag at 2.22 Å"}, {"atom": "O78", "spin": 0.19, "from_the_added_atom_angstrom": 2.1, "bonds": "Si at 1.66, Al at 1.76, Ag at 2.13 Å"}], "unpaired_electrons_tried_in_either_method": [1], "starts": {"HSE06": 1, "r²SCAN": 10}, "largest_force_ev_per_angstrom": 0.031, "relaxed_positions_of_atoms_that_moved_over_0.15_angstrom": {"Al1": [5.97, 6.68, 10.61], "Al4": [4.64, 5.86, 7.45], "Al6": [4.76, 9.59, 9.16], "Al10": [6.28, 3.72, 6.6], "Al13": [3.27, 9.02, 6.68], "Al16": [4.79, 7.24, 2.45], "Al20": [6.19, 3.12, 3.94], "O29": [4.95, 3.95, 7.85], "O30": [6.52, 10.11, 4.39], "O40": [7.43, 7.8, 7.31], "O45": [4.35, 6.95, 4.06], "O47": [4.67, 0.91, 3.85], "O50": [1.55, 6.79, 4.79], "O51": [5.27, 3.78, 2.64], "O55": [6.32, 5.58, 6.73], "O58": [5.03, 5.71, 9.47], "O67": [4.28, 7.63, 7.18], "O69": [7.13, 1.91, 3.14], "O78": [4.28, 9.69, 5.41], "O79": [5.12, 3.26, 5.35], "O89": [6.15, 6.64, 1.54], "O98": [4.43, 10.42, 10.64], "Si105": [4.43, 4.15, 9.37], "Ag113": [5.89, 8.37, 5.85]}}, {"charge": "+1", "unpaired_electrons": 0, "carriers": "on or beside the defect", "lowest_of_the_charges_tried_at_fermi_levels": "below 4.25 eV", "formation_energy_in_r2scan_ev": -1.02, "correction_included_in_hse06_ev": 0.53, "bonds_of_the_added_Ag": "O at 2.42, O at 2.43, O at 2.51, O at 2.51 Å", "unpaired_electrons_tried_in_either_method": [0, 2], "starts": {"HSE06": 1, "r²SCAN": 12}, "largest_force_ev_per_angstrom": 0.038, "relaxed_positions_of_atoms_that_moved_over_0.15_angstrom": {"Al1": [6.02, 6.64, 10.63], "Al4": [4.61, 6.0, 7.55], "Al16": [4.81, 7.27, 2.42], "O29": [4.9, 3.99, 7.85], "O45": [4.36, 6.97, 4.04], "O55": [6.3, 5.63, 6.8], "O58": [5.03, 5.69, 9.54], "O89": [6.16, 6.6, 1.56], "Si105": [4.41, 4.14, 9.38], "Ag113": [6.08, 8.0, 5.4]}}, {"charge": "0", "unpaired_electrons": 1, "carriers": "on or beside the defect", "formation_energy_in_r2scan_ev": 2.76, "bonds_of_the_added_Ag": "Al at 2.76 Å", "atoms_with_most_spin": [{"atom": "Ag113", "spin": 0.42}, {"atom": "Al16", "spin": 0.15, "from_the_added_atom_angstrom": 2.8, "bonds": "O at 1.75, O at 1.78, O at 1.86, O at 1.88, Ag at 2.76 Å"}, {"atom": "O45", "spin": 0.1, "from_the_added_atom_angstrom": 2.8, "bonds": "Al at 1.71, Al at 1.75 Å"}], "unpaired_electrons_tried_in_either_method": [1], "starts": {"HSE06": 1, "r²SCAN": 14}, "largest_force_ev_per_angstrom": 0.04, "relaxed_positions_of_atoms_that_moved_over_0.15_angstrom": {"Al4": [4.62, 6.02, 7.52], "O29": [4.88, 4.03, 7.86], "O45": [3.63, 7.32, 3.93], "O50": [1.29, 6.61, 4.88], "O55": [6.31, 5.62, 6.84], "O58": [5.02, 5.71, 9.6], "Si105": [4.41, 4.17, 9.4], "Ag113": [6.13, 7.71, 5.08]}}, {"charge": "−1", "unpaired_electrons": 0, "carriers": "on or beside the defect", "lowest_of_the_charges_tried_at_fermi_levels": "above 4.25 eV", "formation_energy_in_r2scan_ev": 5.62, "correction_included_in_hse06_ev": -0.06, "bonds_of_the_added_Ag": "O at 2.38, Al at 2.44, Al at 2.80 Å", "unpaired_electrons_tried_in_either_method": [0], "starts": {"HSE06": 1, "r²SCAN": 23}, "largest_force_ev_per_angstrom": 0.021, "relaxed_positions_of_atoms_that_moved_over_0.15_angstrom": {"Al4": [4.61, 6.05, 7.55], "Al8": [1.35, 8.21, 4.38], "Al16": [4.68, 7.45, 2.74], "Al28": [3.01, 6.11, 4.75], "O29": [4.92, 4.03, 7.88], "O44": [0.02, 7.2, 7.36], "O45": [3.06, 7.66, 3.83], "O50": [1.31, 6.46, 5.01], "O55": [6.32, 5.65, 6.85], "O58": [5.0, 5.72, 9.6], "O89": [6.06, 6.79, 1.63], "O91": [10.49, 7.71, 4.48], "Si105": [4.42, 4.17, 9.4], "Ag113": [5.77, 6.58, 4.74]}}], "notes_on_the_results": {"warnings": ["HSE06 often shares a hole between two O in silica, as at five of our six sites of Al there, where spin resonance finds it on one."]}}